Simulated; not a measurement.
{"formula": "K2LiInMo3O12", "space_group": "P2_1", "property": "refractive index and optical absorption", "method": {"name": "r²SCAN by independent particles, moved to HSE06's gap, without excitons, local fields, phonons or spin–orbit coupling", "program": "dft", "known_error": "In our tests on 54 crystals with direct gaps over 1.2 eV, it missed the refractive index measured below the gap by 3% on average, while Abbe numbers were about a quarter too high, and absorption near the edge was often only half the measured."}, "notes": ["The onsets share the error of HSE06's gap. In our tests on 35 oxides of early transition metals to which it gave over 4 eV, HSE06's gap was always wider than the measured one, mostly an edge of absorption, by 1.0 eV on average.", "The remaining notes are on the crystal's structure and ground state.", "In a wide-gap oxide of Ti, V, Nb, Ta, Mo or W, the gap in r²SCAN is typically 0 to 15% below the measured edge of absorption, by our tests."], "caution": "The crystal's structure or ground state is in some doubt; see the notes after the results.", "values": {"refractive_index_at_long_wavelengths": 1.83, "electronic_permittivity": 3.33, "refractive_index_at_589_nm": 1.86, "birefringence_at_long_wavelengths": 0.006, "birefringence_at_589_nm": 0.006, "abbe_number": 31, "onset_of_direct_absorption_at_1_per_μm_eV": 5.38, "onset_above_band_gap_eV": 0.08, "onset_of_direct_absorption_at_10_per_μm_eV": 5.67, "direct_absorption_at_589_nm_per_μm": 0, "efficiency_of_an_ideal_solar_cell_0.5_μm_thick_by_direct_absorption_percent": 0.0}, "structure": {"cell": {"a": 7.009, "b": 9.278, "c": 10.191, "beta": 107.4}, "sites": [["K", "2a", 0.0941, -0.0567, 0.0927], ["K", "2a", 0.3351, 0.5, 0.7068], ["Li", "2a", 0.4546, 0.1503, 0.6298], ["In", "2a", 0.2238, 0.9072, 0.7604], ["Mo", "2a", 0.0709, 0.7145, 0.4256], ["Mo", "2a", 0.3021, 0.3285, 0.3119], ["Mo", "2a", 0.4513, 0.2176, 0.9545], ["O", "2a", 0.0322, 0.8749, 0.3343], ["O", "2a", 0.0633, 0.3974, 0.2095], ["O", "2a", 0.122, 0.7469, 0.6059], ["O", "2a", 0.1438, 0.0987, 0.6378], ["O", "2a", 0.2824, 0.6276, 0.4078], ["O", "2a", 0.2808, 0.3505, 0.9596], ["O", "2a", 0.3221, 0.3071, 0.4861], ["O", "2a", 0.3355, 0.727, 0.8946], ["O", "2a", 0.3331, 0.0432, 0.9399], ["O", "2a", 0.3293, 0.1594, 0.247], ["O", "2a", 0.4671, 0.7546, 0.1888], ["O", "2a", 0.4926, 0.9372, 0.7049]], "relaxed_in": "r²SCAN", "starting_structure": "a measured one from the Crystallography Open Database"}, "ground_state": {"method": "r²SCAN", "program": "dft", "energy_above_hull_meV_per_atom": 0, "magnetic_order": "none"}, "notes_on_the_results": {"notes": ["Every transition is moved up by 1.05 eV, which makes the least direct gap 5.35 eV, as in HSE06. The band gap in HSE06 is 5.30 eV, and without phonons nothing is absorbed between the two.", "The transition across r²SCAN's least direct gap, at Γ, is weak: its Kane energy 2|p|²/m is 0.24 eV, as a mean over polarisations. That is summed over the 2 transitions within about 0.03 eV of the lowest. The first transition at that point whose mean Kane energy is 1 eV or more lies 0.70 eV higher.", "Some polarisation reaches 1 per μm at 5.35 eV, and at 5.49 eV all of them do, a spread of 0.14 eV. The first polarisation lies along b and the last perpendicular to the ab plane, 90° apart.", "Up to 12 eV, the mean ε₂, smoothed by 0.1 eV, has peaks of 6.6 at 6.3 eV and 5.0 at 9.2 eV.", "The remaining notes are on the crystal's structure and ground state.", "The crystal's relaxation moved far from the starting structure."]}, "run_times": {"this_property": ["HSE06 single point with band energies (38 atoms, 12 k-points, bands at 6 k-points): 59 s on 16 vCPUs (AMD EPYC).", "r²SCAN single point with independent-particle optics (38 atoms, 36 k-points, 306 bands, k·p interpolation between the k-points): 84 s on 16 vCPUs (AMD EPYC).", "r²SCAN single point with independent-particle optics (38 atoms, 36 k-points, 1 k-point for the optics, 101 empty bands): 48 s on 16 vCPUs (AMD EPYC).", "Together these used 51 vCPU-minutes."]}}